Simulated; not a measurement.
{"subject": "Diffusion of S in place of Si, with one Si vacancy, along the Σ9 (221)[1-10] symmetric tilt boundary of CoSi2 (fluorite)", "series": ["Vacancies, alone or with a guest, diffusing along the Σ9 (221)[1-10] symmetric tilt boundary of CoSi2 (fluorite), in which the moving element changes", "Diffusion of S in place of Si, with one Si vacancy, along grain boundaries of CoSi2 (fluorite), in which the boundary changes"], "method": "Plane-wave PAW r²SCAN, at a cutoff of 510 eV, with no spin–orbit coupling, zero-point energy, tunnelling or entropy. The periodic cell has 252 sites and one defect, 11.3 Å from its images. Its size is fixed, as are the atoms at its second boundary, 12.5 Å away. The perfect crystal's cell has 96 sites, and meshes that are about as dense. A learned potential proposed the defect's forms and the hops between them, some of several atoms at once, within about 4.5 Å of the boundary. An optimiser of ours then relaxed on r²SCAN's forces the forms that might be lowest, and the forms and saddles of the lowest routes, aiming at 0.03 eV/Å, on 4 k-points and with a Gaussian smearing of 0.25 eV. Those runs had no spin. It passed by those of the host's hops that the potential, corrected by the case's DFT results, put about 0.3 eV or more under their route's top. Hops in which atoms pass from site to site in a ring round the cell, or that take an antisite about half its width from the rest of the defect, were left out. Each relaxed hop was traced from end to end, in steps that move no atom by more than about 1 Å, so a short one may have no points but its ends and its top. No frequencies were calculated. Each energy is a single point on 20 k-points, with a search for lower electronic states, extrapolated from a smearing of 0.15 eV. There the program solves a few k-points and interpolates to the rest, and the search's trials take a coarser mesh. The other methods are such single points on r²SCAN's deciding structures, on 20 k-points, scaled to their own volume of CoSi2: PBEsol (390 eV, lengths × 0.9993) and RPBE (390 eV, lengths × 1.0144). Lengths, charges and moments are r²SCAN's. A route is a chain of hops that carries S on without end, at least partly along the named direction, and its migration barrier is its highest point over that defect's lowest form. A guest and its vacancy or extra atom travel together, within about half the cell's width, so routes on which they part are left out. Of the host's atoms only Si was sent from site to site, so forms and routes with antisites weren't sought, though any that turned up count. They could raise or lower the barrier. Each migration barrier counts from the lowest state in its own cell, so where the boundary binds the mover it can have a higher one than the crystal and still carry more.", "known_errors": "In random cases without a gap, a second search, twice as hard and on another potential, changed the easiest direction's value by 0.03 eV on average (2% of the mean value), and by over 0.1 eV in 4 of 32, and the other direction's by 0.02 eV on average (1% of the mean value), and by over 0.1 eV in 3 of 32. In tests, mostly of metals' grain boundaries, a new search in a cell of about twice the area changed the easiest direction's value by 0.15 eV on average (8% of the mean value), and by over 0.1 eV in 7 of 12, and the other direction's by 0.13 eV on average (6% of the mean value), and by over 0.1 eV in 3 of 11. One ordered boundary or interface at 0 K isn't a real one, which is more disordered and has many routes. ", "lab_check": "Too few measurements could be compared to pass or fail our migration barriers in conducting compounds. The mean error of r²SCAN was 1.56 eV for 3 loosely measured activation energies of guests in films of TiN (205% of their size, with all of ours too high). Such measurements disagree widely, and a film may have open gaps between its grains.", "clean_boundary": {"method": "r²SCAN", "crystal": "fluorite", "sigma": 9, "disorientation_deg": 38.94, "energy_J_m2": 0.974, "excess_volume_A": 0.09, "work_of_separation_J_m2": 2.75, "roomiest_hole_radius_A": 2.41, "roomiest_hole_radius_in_the_bulk_A": 2.3, "repeat_in_coincidence_cells": 1, "found_by": "A search of 718 trials on interatomic potentials, ranked by the learned PET-MAD, varied the grains' slide, the boundary's number of atoms and its repeat, at the crystal's composition. r²SCAN relaxed the lowest candidates, and this is the lowest of those that ended soundly, or the simplest that ties with it. Another form lies within 3% of its energy."}, "in_the_perfect_crystal": [{"defect": "S in place of Si, with one Si vacancy", "searched": {"PET-MAD": {"starts": 97, "forms": 7, "paths": 15}, "r²SCAN": {"forms": 2, "paths": 2}}, "forms": [{"form": "A", "S": {"neighbours_A": {"Co": [2.19, 2.19, 2.21, 2.21], "Si": [2.73, 2.73, 2.73, 2.73, 2.81]}, "next_atom_beyond_those_A": 3.69, "Voronoi_volume_A3": 13.9, "from_the_nearest_Si_site_A": 0.05, "Bader_charge_e": -0.68}, "emptiest_Si_site_before_it_was_emptied": {"neighbours_A": {"Co": [2.3, 2.3, 2.3, 2.3], "Si": [2.66, 2.66, 2.66, 2.66, 2.66, 2.66]}, "next_atom_beyond_those_A": 3.76, "Voronoi_volume_A3": 13.5}, "nearest_atom_to_that_site_now_A": 2.16, "S_to_that_A": 2.61, "over_the_lowest_form_eV": {"r²SCAN": 0.0}}], "main_hops": [{"hop": 1, "between_forms": ["A", "one that isn't listed"], "atoms_that_move_A": [["Si", 2.75]], "Si_at_the_top": {"neighbours_A": {"Co": [2.13, 2.15]}, "next_atom_beyond_those_A": 2.55, "Voronoi_volume_A3": 15.5, "Bader_charge_e": 0.75}, "top_over_the_lowest_form_eV": {"r²SCAN": 2.04}}, {"hop": 2, "between_forms": ["A", "A"], "atoms_that_move_A": [["S", 2.56]], "S_at_the_top": {"neighbours_A": {"Co": [2.11, 2.11]}, "next_atom_beyond_those_A": 2.46, "Voronoi_volume_A3": 15.0, "Bader_charge_e": -0.64}, "top_over_its_two_ends_eV": {"r²SCAN": [2.08, 2.08]}, "top_over_the_lowest_form_eV": {"r²SCAN": 2.08}}], "lowest_route_in_any_direction": {"hops_in_a_repeat": 6, "repeat_A": 3.76, "highest_hop": 2, "migration_barrier_eV": {"r²SCAN": 2.08, "PBEsol": 1.86, "RPBE": 1.73}}}], "at_the_boundary": [{"defect": "S in place of Si, with one Si vacancy", "searched": {"PET-MAD": {"starts": 586, "forms": 207, "paths": 491}, "r²SCAN": {"forms": 19, "paths": 17, "further_tops_looked_at": 34}}, "forms": [{"form": "A", "S": {"height_A": 0.18, "neighbours_A": {"Co": [2.11, 2.18, 2.18], "Si": [2.22]}, "next_atom_beyond_those_A": 2.64, "Voronoi_volume_A3": 14.2, "from_the_nearest_Si_site_A": 0.22, "Bader_charge_e": -0.91}, "emptiest_Si_site_before_it_was_emptied": {"height_A": 0.24, "neighbours_A": {"Co": [2.23, 2.24, 2.24], "Si": [2.36, 2.57, 2.59, 2.59]}, "next_atom_beyond_those_A": 3.05, "Voronoi_volume_A3": 14.2}, "nearest_atom_to_that_site_now_A": 1.33, "S_to_that_A": 5.44, "host_atoms_well_off_their_sites": 1, "over_the_lowest_form_eV": {"r²SCAN": 0.0}}, {"form": "B", "S": {"height_A": 0.2, "neighbours_A": {"Co": [2.15, 2.21, 2.26], "Si": [2.22, 2.64, 2.68, 2.74]}, "next_atom_beyond_those_A": 3.2, "Voronoi_volume_A3": 14.2, "from_the_nearest_Si_site_A": 0.21, "Bader_charge_e": -0.95}, "emptiest_Si_site_before_it_was_emptied": {"height_A": 0.24, "neighbours_A": {"Co": [2.23, 2.24, 2.24], "Si": [2.36, 2.57, 2.59, 2.59]}, "next_atom_beyond_those_A": 3.05, "Voronoi_volume_A3": 14.2}, "nearest_atom_to_that_site_now_A": 1.25, "S_to_that_A": 3.69, "host_atoms_well_off_their_sites": 1, "over_the_lowest_form_eV": {"r²SCAN": 0.14}}, {"form": "C", "S": {"height_A": 1.11, "neighbours_A": {"Co": [2.09, 2.16, 2.19, 2.22]}, "next_atom_beyond_those_A": 2.53, "Voronoi_volume_A3": 12.8, "from_the_nearest_Si_site_A": 0.15, "Bader_charge_e": -0.76}, "emptiest_Si_site_before_it_was_emptied": {"height_A": 0.24, "neighbours_A": {"Co": [2.23, 2.24, 2.24], "Si": [2.36, 2.57, 2.59, 2.59]}, "next_atom_beyond_those_A": 3.05, "Voronoi_volume_A3": 14.2}, "nearest_atom_to_that_site_now_A": 1.25, "S_to_that_A": 3.64, "host_atoms_well_off_their_sites": 1, "over_the_lowest_form_eV": {"r²SCAN": 0.68}}, {"form": "D", "S": {"height_A": 0.19, "neighbours_A": {"Co": [2.17, 2.18, 2.19], "Si": [2.23]}, "next_atom_beyond_those_A": 2.63, "Voronoi_volume_A3": 14.3, "from_the_nearest_Si_site_A": 0.27, "Bader_charge_e": -0.93}, "emptiest_Si_site_before_it_was_emptied": {"height_A": 1.07, "neighbours_A": {"Co": [2.17, 2.22, 2.22, 2.28], "Si": [2.51, 2.6, 2.6, 2.67, 2.67]}, "next_atom_beyond_those_A": 3.43, "Voronoi_volume_A3": 12.9}, "nearest_atom_to_that_site_now_A": 1.77, "S_to_that_A": 3.47, "over_the_lowest_form_eV": {"r²SCAN": 0.77}}], "main_hops": [{"hop": 1, "between_forms": ["one that isn't listed", "one that isn't listed"], "atoms_that_move_A": [["Si", 3.69], ["Si", 1.08]], "Si_at_the_top": {"height_A": 0.12, "neighbours_A": {"Co": [2.18, 2.23, 2.32], "Si": [2.26, 2.39]}, "next_atom_beyond_those_A": 2.76, "Voronoi_volume_A3": 13.8, "Bader_charge_e": 0.31}, "top_over_the_lowest_form_eV": {"r²SCAN": 2.12}}, {"hop": 2, "between_forms": ["B", "one that isn't listed"], "atoms_that_move_A": [["Si", 2.29], ["S", 2.16]], "S_at_the_top": {"height_A": 0.62, "neighbours_A": {"Si": [2.12], "Co": [2.13, 2.16]}, "next_atom_beyond_those_A": 2.53, "Voronoi_volume_A3": 13.8, "Bader_charge_e": -1.03}, "top_over_the_lowest_form_eV": {"r²SCAN": 2.13}}, {"hop": 3, "between_forms": ["B", "B"], "atoms_that_move_A": [["S", 3.61], ["Si", 1.09], ["Si", 1.09]], "S_at_the_top": {"height_A": 0.38, "neighbours_A": {"Co": [2.08, 2.14]}, "next_atom_beyond_those_A": 2.46, "Voronoi_volume_A3": 13.2, "Bader_charge_e": -0.85}, "top_over_its_two_ends_eV": {"r²SCAN": [2.02, 2.02]}, "top_over_the_lowest_form_eV": {"r²SCAN": 2.16}}, {"hop": 4, "between_forms": ["D", "C"], "atoms_that_move_A": [["S", 3.4], ["Si", 1.12]], "S_at_the_top": {"height_A": 0.01, "neighbours_A": {"Co": [2.13, 2.2, 2.27, 2.36], "Si": [2.22]}, "next_atom_beyond_those_A": 2.68, "Voronoi_volume_A3": 12.4, "Bader_charge_e": -0.93}, "top_over_its_two_ends_eV": {"r²SCAN": [2.09, 2.19]}, "top_over_the_lowest_form_eV": {"r²SCAN": 2.86}}], "lowest_route_along_[1-10]": {"hops_in_a_repeat": 5, "repeat_A": {"[1-10]": 3.76, "[11-4]": 0.0}, "highest_hop": 3, "migration_barrier_eV": {"r²SCAN": 2.16, "PBEsol": 2.02, "RPBE": 1.89}}, "lowest_route_along_[11-4]": {"hops_in_a_repeat": 24, "repeat_A": {"[1-10]": 0.0, "[11-4]": 11.28}, "highest_hop": 4, "migration_barrier_eV": {"r²SCAN": 2.86, "PBEsol": 2.49, "RPBE": 2.42}}}], "result": {"in the perfect crystal": {"migration_barrier_eV": {"r²SCAN": 2.08, "PBEsol": 1.86, "RPBE": 1.73}}, "along [1-10]": {"migration_barrier_eV": {"r²SCAN": 2.16, "PBEsol": 2.02, "RPBE": 1.89}}, "along [11-4]": {"migration_barrier_eV": {"r²SCAN": 2.86, "PBEsol": 2.49, "RPBE": 2.42}}, "segregation_energy_eV_negative_if_bound": {"r²SCAN": -1.76, "PBEsol": -1.81, "RPBE": -1.62}, "easiest_top_over_the_lowest_state_in_the_perfect_crystal_eV": {"r²SCAN": 0.4, "PBEsol": 0.21, "RPBE": 0.26}, "easiest_direction_less_the_perfect_crystal_eV": {"r²SCAN": 0.08, "PBEsol": 0.15, "RPBE": 0.16}, "agreement": "The methods agree on the sign. In r²SCAN, PBEsol and RPBE the migration barrier is higher along the boundary. They span 0.08 eV, or 50% of the largest.", "with_the_segregation_energy_counted": {"about": "That difference plus the segregation energy is the change in the activation energy of the flux that this defect carries, while it's dilute and in equilibrium with the perfect crystal. A strongly bound one soon fills its sites, and then gains less. Another defect may carry more.", "easiest_direction_less_the_perfect_crystal_eV": {"r²SCAN": -1.68, "PBEsol": -1.66, "RPBE": -1.47}, "agreement": "The methods agree on the sign. In r²SCAN, PBEsol and RPBE that flux has a lower activation energy along the boundary. They span 0.21 eV, or 12% of the largest."}, "log10_rates": {"about": "The common logarithm of (kT/h) exp(−E/kT), per second, with that migration barrier as E. The prefactor is assumed, and entropies and correlation are left out, so it may be off by a few powers of ten. It's for a defect that is already there.", "at_100_C": {"easiest direction": {"r²SCAN": -16.3, "PBEsol": -14.4, "RPBE": -12.6, "spread": 3.7}, "perfect crystal": {"r²SCAN": -15.2, "PBEsol": -12.2, "RPBE": -10.5, "spread": 4.7}}, "at_400_C": {"easiest direction": {"r²SCAN": -3.0, "PBEsol": -2.0, "RPBE": -1.0, "spread": 2.0}, "perfect crystal": {"r²SCAN": -2.4, "PBEsol": -0.8, "RPBE": 0.2, "spread": 2.6}}}}, "structures": {"of": "S in place of Si, with one Si vacancy, at the boundary, relaxed in r²SCAN", "cell_A": [[11.276, 0.0, 0.0], [0.0, 11.276, 0.0], [0.0, 0.0, 24.9794]], "boundary_at_z_A": 12.49, "symbols": "Co Co Co Co Co Co Co Co Co Co Co Co Si Si Si Si Si Si Si Si Si Si Si Si Si Si Si Si Si Si Si Si Si Si Si Si Si Si Si Si Si Si Co Co Co Co Co Co Co Co Co Co Co Co Co Co Co Co Co Co Co Co Co Co Co Co Co Co Co Co Co Co Co Co Co Co Co Co Co Co Co Co Co Co Co Co Co Co Co Co Co Co Co Co Co Co Co Co Co Co Co Co Co Co Co Co Co Co Co Co Co Co Co Co Si Si Si Si Si Si Si Si Si Si Si Si Si Si Si Si Si Si Si Si Si Si Si Si Si Si Si Si Si Si Si Si Si Si Si Si Si Si Si Si Si Si Si Si Si Si Si Si Si Si Si Si Si Si Si Si Si Si Si Si Si Si Si Si Si Si Si Si Si Si Si Si Si Si Si Si Si Si Si Si Si Si Si Si Si Si Si Si Si Si Si Si Si Si Si Si Si Si Si Si Si Si Si Si Si Si Si Si Si Si Si Si Si Si Si Si Si Si Si Si Si Si Si Si Si Si Si Si Si Si Si Si Si Si Si Si S", "lowest_form_A": [[2.82, 4.99, 0.6], [0.94, 8.1, 1.35], [0.94, 2.46, 23.63], [2.82, 10.62, 24.38], [6.58, 4.99, 0.6], [4.7, 8.1, 1.35], [4.7, 2.46, 23.63], [6.58, 10.62, 24.38], [10.34, 4.99, 0.6], [8.46, 8.1, 1.35], [8.46, 2.46, 23.63], [10.34, 10.62, 24.38], [0.94, 6.16, 0.24], [0.94, 3.66, 0.82], [2.82, 9.24, 1.07], [2.82, 6.86, 1.88], [0.94, 1.26, 1.99], [0.94, 6.9, 22.99], [2.82, 1.22, 23.1], [2.82, 3.6, 23.9], [0.94, 9.29, 24.16], [0.94, 0.52, 24.74], [4.7, 6.16, 0.24], [4.7, 3.66, 0.82], [6.58, 9.24, 1.07], [6.58, 6.86, 1.88], [4.7, 1.26, 1.99], [4.7, 6.9, 22.99], [6.58, 1.22, 23.1], [6.58, 3.6, 23.9], [4.7, 9.29, 24.16], [4.7, 0.52, 24.74], [8.46, 6.16, 0.24], [8.46, 3.66, 0.82], [10.34, 9.24, 1.07], [10.34, 6.86, 1.88], [8.46, 1.26, 1.99], [8.46, 6.9, 22.99], [10.34, 1.22, 23.1], [10.34, 3.6, 23.9], [8.46, 9.29, 24.16], [8.46, 0.52, 24.74], [2.82, -0.0, 2.13], [0.94, 3.13, 3.11], [2.82, 6.27, 4.07], [0.94, 9.42, 4.89], [2.82, 1.27, 5.82], [0.94, 4.36, 6.69], [2.83, 7.52, 7.58], [0.99, 10.69, 8.46], [2.83, 2.8, 9.57], [1.05, 5.51, 10.28], [2.83, 8.76, 11.17], [1.08, 0.52, 11.96], [1.31, 5.85, 12.91], [2.83, 3.54, 13.6], [0.96, 11.38, 14.75], [2.83, 8.15, 15.46], [0.95, 5.03, 16.56], [2.83, 1.92, 17.38], [0.95, 10.01, 18.24], [2.82, 6.91, 19.19], [0.94, 3.79, 20.1], [2.82, 0.63, 20.9], [0.94, 8.77, 21.87], [2.82, 5.64, 22.87], [6.58, -0.0, 2.11], [4.7, 3.13, 3.11], [6.58, 6.26, 4.07], [4.7, 9.42, 4.89], [6.58, 1.24, 5.78], [4.72, 4.36, 6.69], [6.57, 7.49, 7.59], [4.67, 10.69, 8.46], [6.59, 2.43, 9.42], [4.61, 5.51, 10.27], [6.54, 8.67, 11.14], [4.58, 0.52, 11.96], [4.35, 5.85, 12.91], [6.57, 3.11, 13.87], [4.7, 11.38, 14.75], [6.54, 8.09, 15.49], [4.71, 5.03, 16.56], [6.59, 1.88, 17.42], [4.7, 10.0, 18.24], [6.58, 6.9, 19.2], [4.7, 3.79, 20.1], [6.58, 0.62, 20.9], [4.7, 8.77, 21.87], [6.58, 5.64, 22.88], [10.34, 0.0, 2.11], [8.46, 3.13, 3.12], [10.34, 6.26, 4.07], [8.46, 9.41, 4.89], [10.34, 1.24, 5.78], [8.46, 4.35, 6.73], [10.36, 7.5, 7.59], [8.47, 10.6, 8.46], [10.34, 2.43, 9.42], [8.47, 5.6, 10.3], [10.4, 8.67, 11.14], [8.47, 0.52, 11.93], [8.47, 6.18, 13.05], [10.36, 3.11, 13.87], [8.47, 11.27, 14.7], [10.4, 8.09, 15.49], [8.47, 5.02, 16.54], [10.34, 1.89, 17.42], [8.46, 9.98, 18.23], [10.34, 6.9, 19.2], [8.46, 3.79, 20.11], [10.34, 0.62, 20.9], [8.46, 8.77, 21.87], [10.34, 5.64, 22.88], [0.94, 9.98, 2.72], [2.82, 4.38, 2.75], [2.82, 1.86, 3.6], [0.94, 7.5, 3.62], [2.82, 10.67, 4.44], [0.94, 5.0, 4.49], [0.94, 2.51, 5.35], [2.82, 8.16, 5.37], [0.95, -0.0, 6.24], [2.82, 5.62, 6.26], [0.95, 8.79, 7.11], [2.82, 3.14, 7.17], [2.83, 0.74, 8.08], [0.96, 6.23, 8.03], [2.83, 9.39, 8.89], [0.9, 3.72, 8.86], [1.01, 1.29, 9.84], [2.83, 6.9, 9.74], [0.92, 9.96, 10.58], [0.98, 7.49, 11.42], [2.83, 2.09, 11.72], [2.83, 4.6, 11.51], [2.83, 7.51, 13.27], [1.03, 2.04, 13.56], [0.89, 4.34, 14.46], [2.83, 10.12, 14.49], [2.83, 1.36, 15.21], [0.99, 6.83, 15.08], [0.96, 9.4, 16.04], [2.83, 3.81, 16.09], [0.95, 0.65, 16.98], [2.83, 6.3, 16.96], [2.83, 8.75, 17.79], [0.94, 3.15, 17.9], [2.82, 11.28, 18.69], [0.95, 5.65, 18.76], [2.82, 2.53, 19.6], [0.94, 8.17, 19.62], [0.94, 10.64, 20.47], [2.82, 5.04, 20.56], [0.94, 1.86, 21.36], [2.82, 7.51, 21.39], [2.82, 10.03, 22.23], [0.94, 4.35, 22.27], [4.7, 9.98, 2.72], [6.58, 4.38, 2.75], [6.58, 1.86, 3.58], [4.7, 7.5, 3.62], [6.58, 10.66, 4.42], [4.7, 5.0, 4.49], [4.71, 2.51, 5.35], [6.58, 8.15, 5.38], [4.7, -0.0, 6.24], [6.59, 5.62, 6.26], [4.7, 8.79, 7.11], [6.59, 3.08, 7.15], [6.6, 0.6, 8.01], [4.69, 6.23, 8.03], [6.57, 9.38, 8.88], [4.76, 3.72, 8.86], [4.65, 1.29, 9.84], [6.55, 6.83, 9.74], [6.58, 4.35, 10.49], [4.74, 9.96, 10.58], [4.68, 7.49, 11.42], [6.55, 1.85, 11.71], [6.56, 10.64, 12.24], [6.54, 5.03, 12.73], [6.54, 7.48, 13.25], [4.64, 2.04, 13.56], [4.77, 4.34, 14.46], [6.55, 10.08, 14.5], [6.61, 1.28, 15.26], [4.67, 6.83, 15.08], [4.7, 9.4, 16.04], [6.61, 3.77, 16.13], [4.71, 0.65, 16.98], [6.59, 6.28, 16.97], [6.58, 8.74, 17.78], [4.72, 3.15, 17.9], [6.59, 11.25, 18.71], [4.7, 5.65, 18.76], [6.58, 2.53, 19.62], [4.71, 8.17, 19.62], [4.7, 10.64, 20.47], [6.58, 5.04, 20.57], [4.7, 1.86, 21.36], [6.58, 7.51, 21.4], [6.58, 10.02, 22.23], [4.7, 4.35, 22.27], [8.46, 9.98, 2.72], [10.34, 4.38, 2.75], [10.34, 1.86, 3.58], [8.46, 7.5, 3.62], [10.34, 10.66, 4.42], [8.46, 4.99, 4.51], [8.46, 2.5, 5.36], [10.34, 8.15, 5.38], [8.46, -0.02, 6.25], [10.34, 5.62, 6.26], [8.46, 8.74, 7.11], [10.34, 3.08, 7.16], [10.34, 0.6, 8.01], [8.47, 6.24, 8.05], [10.36, 9.39, 8.88], [8.47, 3.7, 8.92], [8.47, 1.2, 9.8], [10.39, 6.83, 9.74], [10.36, 4.35, 10.49], [8.47, 9.93, 10.64], [8.47, 7.58, 11.38], [10.39, 1.85, 11.71], [10.38, 10.64, 12.24], [10.4, 5.03, 12.73], [10.4, 7.48, 13.25], [8.47, 1.97, 13.57], [8.47, 4.34, 14.36], [10.38, 10.08, 14.5], [10.32, 1.28, 15.26], [8.47, 6.88, 15.18], [8.47, 9.34, 16.02], [10.33, 3.77, 16.13], [8.47, 0.62, 16.95], [10.34, 6.28, 16.97], [10.35, 8.74, 17.78], [8.46, 3.14, 17.9], [10.34, 11.25, 18.71], [8.46, 5.65, 18.74], [10.34, 2.53, 19.62], [8.46, 8.16, 19.62], [8.46, 10.63, 20.46], [10.34, 5.04, 20.57], [8.46, 1.86, 21.36], [10.34, 7.51, 21.4], [10.34, 10.02, 22.23], [8.46, 4.35, 22.27], [2.83, 10.54, 12.31]], "top_of_the_easiest_route_A": [[2.82, 4.99, 0.6], [0.94, 8.1, 1.35], [0.94, 2.46, 23.63], [2.82, 10.62, 24.38], [6.58, 4.99, 0.6], [4.7, 8.1, 1.35], [4.7, 2.46, 23.63], [6.58, 10.62, 24.38], [10.34, 4.99, 0.6], [8.46, 8.1, 1.35], [8.46, 2.46, 23.63], [10.34, 10.62, 24.38], [0.94, 6.16, 0.24], [0.94, 3.66, 0.82], [2.82, 9.24, 1.07], [2.82, 6.86, 1.88], [0.94, 1.26, 1.99], [0.94, 6.9, 22.99], [2.82, 1.22, 23.1], [2.82, 3.6, 23.9], [0.94, 9.29, 24.16], [0.94, 0.52, 24.74], [4.7, 6.16, 0.24], [4.7, 3.66, 0.82], [6.58, 9.24, 1.07], [6.58, 6.86, 1.88], [4.7, 1.26, 1.99], [4.7, 6.9, 22.99], [6.58, 1.22, 23.1], [6.58, 3.6, 23.9], [4.7, 9.29, 24.16], [4.7, 0.52, 24.74], [8.46, 6.16, 0.24], [8.46, 3.66, 0.82], [10.34, 9.24, 1.07], [10.34, 6.86, 1.88], [8.46, 1.26, 1.99], [8.46, 6.9, 22.99], [10.34, 1.22, 23.1], [10.34, 3.6, 23.9], [8.46, 9.29, 24.16], [8.46, 0.52, 24.74], [2.82, 0.0, 2.1], [0.94, 3.14, 3.11], [2.82, 6.27, 4.08], [0.94, 9.41, 4.88], [2.82, 1.27, 5.75], [0.94, 4.38, 6.74], [2.83, 7.53, 7.64], [0.94, 10.65, 8.41], [2.83, 2.48, 9.39], [0.98, 5.66, 10.38], [2.87, 8.98, 11.26], [1.02, 0.48, 11.94], [0.96, 6.26, 13.09], [2.84, 3.14, 13.84], [0.93, 11.27, 14.66], [2.84, 8.17, 15.58], [0.96, 4.99, 16.54], [2.84, 1.86, 17.37], [0.95, 10.01, 18.27], [2.82, 6.89, 19.2], [0.95, 3.77, 20.09], [2.82, 0.63, 20.91], [0.94, 8.77, 21.87], [2.82, 5.64, 22.87], [6.58, 0.0, 2.1], [4.7, 3.14, 3.11], [6.58, 6.27, 4.08], [4.7, 9.41, 4.87], [6.59, 1.27, 5.75], [4.71, 4.38, 6.73], [6.59, 7.53, 7.63], [4.71, 10.68, 8.33], [6.59, 2.48, 9.39], [4.71, 5.67, 10.35], [6.56, 8.97, 11.25], [4.7, 0.53, 11.9], [4.72, 6.27, 13.06], [6.59, 3.14, 13.83], [4.71, 11.25, 14.59], [6.59, 8.17, 15.58], [4.71, 5.02, 16.54], [6.58, 1.86, 17.37], [4.71, 10.02, 18.26], [6.59, 6.89, 19.2], [4.7, 3.78, 20.09], [6.58, 0.63, 20.91], [4.7, 8.77, 21.87], [6.58, 5.64, 22.87], [10.34, 0.0, 2.11], [8.46, 3.14, 3.11], [10.34, 6.26, 4.07], [8.46, 9.41, 4.88], [10.34, 1.27, 5.77], [8.47, 4.38, 6.74], [10.35, 7.49, 7.6], [8.48, 10.65, 8.41], [10.35, 2.48, 9.45], [8.44, 5.65, 10.38], [10.35, 8.74, 11.09], [8.4, 0.48, 11.94], [8.48, 6.26, 13.09], [10.35, 3.11, 13.79], [8.5, 11.27, 14.66], [10.35, 8.11, 15.6], [8.47, 4.99, 16.54], [10.35, 1.87, 17.39], [8.47, 10.01, 18.27], [10.34, 6.88, 19.21], [8.46, 3.77, 20.09], [10.34, 0.63, 20.91], [8.46, 8.77, 21.87], [10.34, 5.64, 22.87], [0.94, 9.98, 2.72], [2.82, 4.39, 2.75], [2.82, 1.88, 3.57], [0.94, 7.5, 3.62], [2.82, 10.66, 4.4], [0.94, 5.0, 4.51], [0.94, 2.53, 5.36], [2.82, 8.15, 5.4], [0.95, 0.01, 6.22], [2.82, 5.65, 6.29], [0.94, 8.76, 7.09], [2.82, 3.12, 7.14], [2.81, 0.64, 7.97], [0.96, 6.25, 8.08], [2.82, 9.44, 8.88], [0.95, 3.76, 8.94], [0.96, 1.22, 9.81], [2.83, 6.99, 9.81], [2.85, 4.35, 10.5], [0.92, 10.01, 10.58], [1.0, 7.68, 11.45], [2.85, 1.91, 11.66], [2.84, 5.08, 12.73], [2.81, 7.58, 13.33], [0.97, 1.97, 13.54], [0.95, 4.37, 14.35], [2.71, 10.01, 14.32], [2.82, 1.25, 15.2], [0.96, 6.88, 15.23], [0.95, 9.39, 16.09], [2.84, 3.76, 16.09], [0.95, 0.61, 16.92], [2.83, 6.28, 16.97], [2.83, 8.75, 17.84], [0.96, 3.12, 17.87], [2.83, 11.27, 18.71], [0.95, 5.63, 18.74], [2.83, 2.51, 19.59], [0.94, 8.15, 19.63], [0.94, 10.64, 20.49], [2.82, 5.03, 20.56], [0.94, 1.86, 21.36], [2.82, 7.5, 21.4], [2.82, 10.02, 22.23], [0.94, 4.34, 22.26], [4.7, 9.98, 2.71], [6.58, 4.39, 2.75], [6.58, 1.88, 3.56], [4.7, 7.49, 3.61], [6.58, 10.66, 4.4], [4.7, 5.0, 4.5], [4.7, 2.54, 5.35], [6.58, 8.15, 5.4], [4.7, 0.02, 6.16], [6.59, 5.65, 6.29], [4.71, 8.76, 7.08], [6.59, 3.11, 7.14], [6.6, 0.65, 7.97], [4.71, 6.26, 8.07], [6.6, 9.44, 8.87], [4.71, 3.77, 8.92], [4.71, 1.25, 9.74], [6.59, 6.99, 9.81], [6.57, 4.35, 10.5], [4.72, 10.06, 10.42], [4.71, 7.66, 11.4], [6.57, 1.9, 11.66], [6.72, 10.01, 14.33], [6.6, 5.08, 12.73], [6.62, 7.58, 13.33], [4.71, 2.02, 13.54], [4.71, 4.4, 14.34], [6.6, 1.25, 15.2], [4.71, 6.91, 15.21], [4.71, 9.41, 16.08], [6.59, 3.76, 16.09], [4.71, 0.6, 16.9], [6.59, 6.28, 16.97], [6.59, 8.75, 17.84], [4.71, 3.13, 17.87], [6.59, 11.27, 18.71], [4.71, 5.64, 18.74], [6.58, 2.51, 19.59], [4.7, 8.16, 19.62], [4.7, 10.64, 20.48], [6.58, 5.03, 20.56], [4.7, 1.86, 21.36], [6.58, 7.5, 21.4], [6.58, 10.02, 22.23], [4.7, 4.34, 22.26], [8.46, 9.98, 2.72], [10.34, 4.38, 2.75], [10.34, 1.87, 3.58], [8.46, 7.5, 3.62], [10.34, 10.67, 4.41], [8.46, 5.0, 4.51], [8.47, 2.53, 5.36], [10.34, 8.15, 5.38], [8.46, 0.01, 6.21], [10.34, 5.62, 6.27], [8.48, 8.76, 7.09], [10.34, 3.11, 7.17], [10.35, 0.64, 8.0], [8.46, 6.25, 8.08], [10.35, 9.4, 8.86], [8.47, 3.75, 8.94], [8.47, 1.22, 9.81], [10.35, 6.89, 9.76], [10.35, 4.38, 10.52], [8.5, 10.0, 10.58], [8.43, 7.68, 11.45], [10.35, 1.81, 11.68], [10.35, 10.64, 12.27], [10.36, 5.09, 12.75], [10.35, 7.6, 13.29], [8.46, 1.96, 13.54], [8.48, 4.36, 14.35], [10.35, 10.01, 14.52], [10.35, 1.28, 15.23], [8.46, 6.88, 15.23], [8.47, 9.39, 16.09], [10.35, 3.76, 16.08], [8.47, 0.61, 16.92], [10.35, 6.25, 16.99], [10.35, 8.74, 17.85], [8.46, 3.12, 17.87], [10.34, 11.27, 18.72], [8.46, 5.63, 18.74], [10.34, 2.52, 19.6], [8.46, 8.15, 19.63], [8.46, 10.64, 20.49], [10.34, 5.02, 20.56], [8.46, 1.86, 21.36], [10.34, 7.5, 21.4], [10.34, 10.02, 22.23], [8.46, 4.34, 22.26], [4.72, 9.97, 12.87]]}, "run_times": ["search for forms and paths on the learned potential PET-MAD (251 atoms): 16,845 s on 16 vCPUs (AMD EPYC).", "r²SCAN relaxations of forms, paths and saddles in the DFT code, 19 runs (251 atoms): 19 to 202 s each on one H100.", "force constants on the learned potential PET-MAD, from which DFT's optimiser starts, 14 runs (251 atoms): 108 to 600 s each on 8 vCPUs (AMD EPYC, Intel Xeon).", "search for forms and paths on the learned potential PET-MAD, 17 runs (95 to 251 atoms): 4 to 3,760 s each on 8 vCPUs (AMD EPYC, Intel Xeon).", "r²SCAN single point, with a search for lower electronic states, in the DFT code, 8 runs (251 atoms): 68 to 87 s each on one H100.", "PBEsol stresses of the perfect crystal, for its lattice, in the DFT code (3 atoms): 6 s on 16 vCPUs (AMD EPYC).", "PBEsol single point, with a search for lower electronic states, in the DFT code, 4 runs (251 atoms): 33 to 38 s each on one H100.", "RPBE stresses of the perfect crystal, for its lattice, in the DFT code (3 atoms): 6 s on 16 vCPUs (AMD EPYC).", "RPBE single point, with a search for lower electronic states, in the DFT code, 5 runs (251 to 252 atoms): 34 to 38 s each on one H100.", "r²SCAN single point, with a search for lower electronic states, in the DFT code (252 atoms): 60 s on one H200.", "PBEsol single point, with a search for lower electronic states, in the DFT code (252 atoms): 29 s on one H200.", "r²SCAN relaxations of forms, paths and saddles in the DFT code, 4 runs (95 atoms): 262 to 724 s each on 8 vCPUs (AMD EPYC, Intel Xeon).", "r²SCAN single point, with a search for lower electronic states, in the DFT code, 4 runs (95 to 96 atoms): 340 to 771 s each on 8 vCPUs (AMD EPYC, AMD EPYC 9755, Intel Xeon).", "PBEsol single point, with a search for lower electronic states, in the DFT code, 4 runs (95 to 96 atoms): 149 to 298 s each on 8 vCPUs (AMD EPYC, Intel Xeon).", "RPBE single point, with a search for lower electronic states, in the DFT code, 4 runs (95 to 96 atoms): 137 to 380 s each on 8 vCPUs (AMD EPYC, Intel Xeon)."]}